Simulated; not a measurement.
{"formula": "Rb4Th2(P2Se6)3", "space_group": "P-1", "property": "point defect", "of": {"defect": "Se vacancy", "site": ["Se", "2i", 0.2734, 0.0296, 0.9793]}, "method": {"name": "r²SCAN+rVV10 supercell at one k-point, searched from several starting structures in PBEsol, corrected for its size, and set against HSE06's band edges", "program": "VASP 6.6.1, with our DFT code for the band edges and the permittivity, and pydefect 0.10.1 for the correction", "known_error": "Seven anion vacancies' levels were 0.6 eV from measured ones on average; formation energies were 0.5 eV off for Schottky and Frenkel pairs, nearly all in halides, and a like calculation of neutral oxygen vacancies was 0.8 eV off."}, "notes": ["The remaining notes are on the crystal's structure and ground state.", "A measured crystal that otherwise matches it is reported with a distortion to a lower symmetry, which the calculated one lacks.", "The gap in r²SCAN+rVV10 is typically 20 to 30% too narrow, by our tests."], "caution": "Some of these results are doubtful; see the notes after them.", "values": {"host_band_gap_eV": 2.33, "stable_charges": [1, 0], "further_charges_may_be_stable": true, "transition_levels": [{"charges": "+1/0", "above_valence_band_eV": 0.23, "below_conduction_band_eV": 2.1}], "formation_energy_with_fermi_level_at_valence_band_top_eV": {"+3": 0.51, "+2": 0.17, "+1": 0.12, "0": 0.35}, "formation_energy_with_fermi_level_in_mid_gap_eV": 0.35, "growth_for_these_energies": {"favours_the_defect": "most", "chemical_potentials_from_elements_at_0_K_eV": {"Se": -0.38}, "in_equilibrium_with": ["elemental P", "solid Rb₄P₂Se₆ (structure by analogy)", "solid Rb₂Th₇Se₁₅"]}, "opposite_growth": {"chemical_potentials_from_elements_at_0_K_eV": {"Se": 0.0}, "in_equilibrium_with": ["elemental Se"], "adds_to_formation_energy_eV": 0.38}, "unpaired_electrons": {"+1": 1, "0": 0}}, "structure": {"cell": {"a": 10.3, "b": 10.546, "c": 16.693, "alpha": 90.4, "beta": 107.74, "gamma": 91.85}, "sites": [["Rb", "2i", 0.0239, 0.2521, 0.0321], ["Rb", "2i", 0.2585, 0.3186, 0.3705], ["Rb", "2i", 0.296, 0.8296, 0.6522], ["Rb", "2i", 0.4541, 0.7394, 0.9597], ["Th", "2i", 0.1948, 0.7755, 0.2784], ["Th", "2i", 0.2266, 0.2813, 0.6705], ["P", "2i", 0.0444, 0.9579, 0.7739], ["P", "2i", 0.0704, 0.5764, 0.4906], ["P", "2i", 0.2154, 0.085, 0.8512], ["P", "2i", 0.2739, 0.5695, 0.1218], ["P", "2i", 0.4599, 0.4948, 0.2152], ["P", "2i", 0.4911, 0.9285, 0.4466], ["Se", "2i", 0.0053, 0.9419, 0.351], ["Se", "2i", 0.0126, 0.2454, 0.4858], ["Se", "2i", 0.0313, 0.5647, 0.3518], ["Se", "2i", 0.0996, 0.7644, 0.7789], ["Se", "2i", 0.1105, 0.2711, 0.8271], ["Se", "2i", 0.1139, 0.0019, 0.1673], ["Se", "2i", 0.1237, 0.5171, 0.1871], ["Se", "2i", 0.2448, 0.4886, 0.0001], ["Se", "2i", 0.2734, 0.0296, 0.9793], ["Se", "2i", 0.2725, 0.5155, 0.5657], ["Se", "2i", 0.2945, 0.1129, 0.5379], ["Se", "2i", 0.2959, 0.7768, 0.1279], ["Se", "2i", 0.3574, 0.4507, 0.8195], ["Se", "2i", 0.3692, 0.7668, 0.4687], ["Se", "2i", 0.3741, 0.0831, 0.7886], ["Se", "2i", 0.3789, 0.0112, 0.3269], ["Se", "2i", 0.4181, 0.2947, 0.2186], ["Se", "2i", 0.468, 0.6175, 0.3277]], "relaxed_in": "r²SCAN+rVV10", "starting_structure": "a measured one from the Crystallography Open Database"}, "ground_state": {"method": "r²SCAN+rVV10", "program": "our DFT code", "energy_above_hull_meV_per_atom": 0, "magnetic_order": "none"}, "notes_on_the_results": {"notes": ["From another starting structure this defect rearranged the whole cell, so a lower form exists, its energies are upper limits, and its levels may be wrong.", "Charges from +4 to −2 were calculated, in a supercell of 60 atoms whose images lie 10.3 Å apart. There, at one mean-value k-point, away from Γ, VASP relaxed 15 defect structures with PBEsol, and then, with r²SCAN+rVV10, the best at each charge that the defect held. A relaxation stops, often at its first step in the second functional, once it is predicted to gain under 4 meV more in the first or 8 meV in the second, and that gain is counted. One that runs out of steps may have up to 50 meV left. The size correction (after Kumagai and Oba) uses a static permittivity of 9.2 to 11.9 by axis. Of three sites it is on the one that is lowest at a charge of 0, by 0.46 and 0.63 eV in PBEsol. Its other charges were started only there, and on another site its levels may differ. Of the 36 sites that Se has, only three were calculated.", "Aligned by the mean electrostatic potential, HSE06's valence-band top lies 0.29 eV below r²SCAN+rVV10's, and its conduction-band bottom 0.26 eV above r²SCAN+rVV10's, whose gap is 1.78 eV with the supercell's settings. These values leave out spin–orbit coupling, which hardly changes the ground state's gap. Unless it is said below, a deep level stays put while those edges move, so its depth changes by that edge's shift.", "At a charge of 0, its nearest P (at first 2.13 Å away) moves about 0.1 Å inwards. At a charge of +1, with one unpaired electron and 60% of the atoms' spin on three Se, its nearest P (at first 2.13 Å away) moves about 0.05 Å inwards. At a charge of −2, its nearest P (at first 2.13 Å away) moves about 0.1 Å inwards.", "The following capture's numbers are only for information, and aren't settled, since the energy of one of its two charges isn't. At a charge of −2 the defect can capture a hole from the valence-band top, which frees 1.35 eV. The atoms then move, by 6.3 amu^½ Å in mass-weighted distance, and give 0.48 eV to phonons, so the emission peaks at 0.87 eV. By the forces that set off that motion, the phonons' mean energy is 20 meV, and so the Huang–Rhys factor is 24. That makes the band 0.23 eV wide at half its height in the cold, and 0.38 eV at 300 K. The two states' parabolas cross 0.40 eV up, which is the classical barrier to capture without light. Any error in HSE06's gap passes into these energies. This capture is at the level (−1/−2), 1.35 eV above the valence-band top and 0.98 eV below the conduction-band bottom. That isn't among the levels above, since the state at a charge of −1 misses being stable by 0.41 eV where it comes nearest. In that state, with one unpaired electron and 71% of the atoms' spin on two P, three Se and one Th, its nearest P (at first 2.13 Å away) moves about 0.15 Å inwards.", "Much of the conduction-band bottom lies on Th, whose 5f levels r²SCAN+rVV10 misplaces, so the defect's levels are less sure than usual.", "At a charge of −2, but for the move of the conduction-band bottom to HSE06's, electrons are bound hardly more deeply than in the perfect crystal, if at all, and may lie on the host. So that charge isn't counted. Whether a charge more negative than 0 is stable isn't known, since that turns on an energy that this method can't give.", "These numbers aren't settled, and are only for information. With the Fermi level at the valence-band top, the formation energy came out at 2.53 eV at a charge of −1 and 3.89 eV at −2. Counted from the valence-band top, the runs put the level (0/−2) at 1.77 eV.", "At a charge of +3 and +2, where it isn't stable, the last carriers may be the band's own, which only so small a cell holds near the defect. The level (+1/0) lies inside r²SCAN's own valence band, and would leave the gap if it moved with that edge to HSE06's. By this method, the last hole at a charge of +1 is bound hardly more deeply, if at all, than one that traps itself in the perfect crystal, which gains perhaps 0.20 eV with its self-interaction avoided. So it may belong or pass to the host, and that charge may not be stable.", "The remark that a lower form exists rests on a run at a charge of −4, beyond the charges that were calculated here. So a further charge may be stable, but that doesn't show a lower form at any of these.", "The remaining notes are on the crystal's structure and ground state.", "The crystal's relaxation began in space group P1 with 60 atoms in the primitive cell, and ended within 0.03 Å of the higher symmetry of space group P-1."]}, "run_times": {"this_property": ["Our DFT code, r²SCAN single point (60 atoms, 9 k-points): 5 s on one H100 GPU.", "Our DFT code, r²SCAN single point (60 atoms, 24 k-points): 73 s on 16 vCPUs (Intel Xeon).", "Our DFT code, r²SCAN single point with band energies, 4 runs (60 atoms): from 32 s (12 k-points, bands at 4 k-points) to 3.4 min (9 k-points, bands at 15 k-points) on 16 vCPUs (AMD EPYC), summing to 7.5 min.", "Our DFT code, HSE06 single point with band energies (60 atoms, 4 k-points, bands at 3 k-points): 37 min on 32 vCPUs (AMD EPYC).", "Our DFT code, r²SCAN DFPT Γ-point phonons, permittivity and Born charges with their ground state (60 atoms, 12 k-points, further k-points of its own for the field's response): 35 s on one H100 GPU.", "pydefect, finite-size charge corrections, 20 runs: 2 to 3 s each on 4 vCPUs (AMD EPYC), summing to 52 s.", "Its runs, timed or not, include those on the perfect crystal, and any on an element, but not those behind its hull of competing phases."]}}